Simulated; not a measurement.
{"formula": "SrTiTeO6", "space_group": "P312", "property": "dielectric response", "method": {"name": "r²SCAN perturbation theory, at 0 K", "program": "dft", "known_error": "In our tests against measurements, in r²SCAN, electronic permittivities under 5, in transition metals' compounds, were typically 10% off (4 crystals), and static ones under 20 were 4% off (85, mostly measured at room temperature)."}, "notes": ["The indices and the reflectance, at normal incidence, hold well below the gap and above the vibrations, and the polarisability is by Clausius and Mossotti's relation. A single permittivity is a mean over directions, and the single index and the reflectance follow from the mean electronic permittivity. The principal indices are listed lowest first, and the birefringence is their spread.", "Tensors have x along a and y in the plane of a and b, and a Born tensor is that of the atom at its site's listed position, with a row for each direction of the field.", "The listed frequencies are harmonic, at Γ and transverse, with each degenerate set given once. Stability away from Γ wasn't calculated.", "The static permittivity is for a cell that keeps its shape, so it leaves out any part from a piezoelectric strain.", "The values leave out spin–orbit coupling.", "The remaining notes are on the crystal's structure and ground state.", "In a wide-gap oxide of Ti, V, Nb, Ta, Mo or W, the gap in r²SCAN is typically 0 to 15% below the measured edge of absorption, by our tests."], "caution": "Some of these results are doubtful; see the notes after them.", "values": {"static_permittivity": 12.6, "electronic_permittivity": 3.74, "ionic_permittivity": 8.89, "refractive_index": 1.93, "principal_refractive_indices": [1.725, 2.031, 2.031], "birefringence": 0.306, "reflectance_below_the_gap": 0.101, "electronic_polarisability_Å3_per_formula_unit": 14.3, "static_permittivity_tensor": [[14.6, 0, 0], [0, 14.6, 0], [0, 0, 8.65]], "electronic_permittivity_tensor": [[4.12, 0, 0], [0, 4.12, 0], [0, 0, 2.97]], "born_charges_e": [{"site": "Sr", "mean": 2.72, "tensor": [[2.45, 0, 0], [0, 2.45, 0], [0, 0, 3.24]]}, {"site": "Ti", "mean": 4.71, "tensor": [[5.65, 0, 0], [0, 5.65, 0], [0, 0, 2.83]]}, {"site": "Te", "mean": 4.91, "tensor": [[5.98, 0, 0], [0, 5.98, 0], [0, 0, 2.76]]}, {"site": "O", "mean": -2.06, "tensor": [[-1.59, 0.31, 0.42], [0.2, -3.1, -0.29], [0.47, -0.16, -1.47]]}], "infrared_active_frequencies_cm-1": [114, 127, 153, 213, 257, 316, 365, 433, 495, 542, 573, 622, 680], "permittivity_that_each_adds": [1.08, 1.42, 0.34, 0.09, 0.07, 2.66, 0.34, 1.53, 0.74, 0.18, 0.15, 0.22, 0.06], "other_optical_frequencies_cm-1": [303, 662, 696], "highest_polar_longitudinal_frequency_cm-1": 736}, "structure": {"cell": {"a": 5.198, "c": 5.355}, "sites": [["Sr", "1a", 0, 0, 0], ["Ti", "1d", "1/3", "2/3", 0.5], ["Te", "1f", "2/3", "1/3", 0.5], ["O", "6l", 0.3852, 0.006, 0.7019]], "relaxed_in": "r²SCAN", "starting_structure": "a calculated one, made by putting other elements into a structure from the Materials Project or the Crystallography Open Database and relaxing it with the learned potential PET-OMat"}, "ground_state": {"method": "r²SCAN", "program": "dft", "energy_above_hull_meV_per_atom": 0, "magnetic_order": "none"}, "notes_on_the_results": {"notes": ["The k-mesh may be coarse for the vibrations. It wasn't refined further, since a small error in their forces would change the static permittivity by under 4%.", "Of the 8.89 that the ions add to the mean permittivity, 2.66 comes from the vibration at 316 cm⁻¹ (kinetic energy 79% O and 12% Te), 1.53 from that at 433 cm⁻¹ (89% O and 11% Te) and 1.42 from that at 127 cm⁻¹ (75% Sr and 12% Te). The lowest vibration that adds 0.1 or more is at 114 cm⁻¹ (36% Te, 28% Sr and 26% Ti), and adds 1.08. The polar vibrations' mean frequency, weighted by what each adds and taken over inverse squares, is 196 cm⁻¹.", "The lowest optical vibration's kinetic energy is 36% Te, 28% Sr and 26% Ti, and the highest one's 100% O."]}, "run_times": {"this_property": ["r²SCAN DFPT Γ-point phonons, permittivity and Born charges with their ground state (9 atoms, 81 k-points, further k-points of its own for the field's response): 16 s on 16 vCPUs (AMD EPYC)."]}}